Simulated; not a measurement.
{"fragment": "Ir(MeCp)(chd)", "formula": "IrC12H15", "covered_by": "CO*, 9 in the cell, or 5.6 a nm²", "abbreviations": {"MeCp": "methylcyclopentadienyl, C6H7", "chd": "1,3-cyclohexadiene, C6H8"}, "face": "Ir(111)", "about": "Part of a network of reactions for the thermal atomic layer deposition of Ir on itself. The slab was cut from the crystal at rev-vdW-DF2's lattice (a = 3.859 Å), and is 11.1 Å thick, with its lowest 67% of atoms held. In rev-vdW-DF2's tests of this slab with Cl, CO and an adatom, a finer k-mesh than the energies' moved an energy of adsorption by up to 0.02 eV (1.0%), a wider cell (where the site was the same) by 0.05 eV (2.3%), and more held layers by 0.06 eV (2.9%), where the percentages are of those energies' mean size.", "method": "Plane-wave PAW DFT in our DFT code. rev-vdW-DF2 made the structures and vibrations, from starts that learned potentials proposed, and r²SCAN+rVV10, optB88-vdW and RPBE are single points on those structures. optB88-vdW is close kin to rev-vdW-DF2, so their agreement shows little. RPBE has no dispersion, so it binds large fragments too weakly, to the slab and to each other. A star marks what is adsorbed. Energies are electronic, with no zero-point energy unless they say so. PET-MAD ran with D3 dispersion. The slab is Ir150, with its lowest 100 atoms held, in a cell of 1.61 nm² by 32.5 Å, with a dipole correction. Its k-mesh is 2×2 shifted for structures and 3×3 shifted for energies, which are extrapolated from a Gaussian smearing of 0.2 eV. Each energy had a search for lower electronic states. rev-vdW-DF2's also tested for a magnet, and the other methods have spin only where it found one. In a bond or a structure the slab's atoms are marked (s) and the layer's (l), and z is from the slab's highest atom under the layer alone. Atoms count as bonded within 1.22 times the sum of their covalent radii plus 0.1 Å, and hollows of different stacking aren't told apart. Wavenumbers are with the slab held still, so by the reduced mass the stretch of a bond to one of its atoms is too low, by up to about half where that atom is much the lighter. The layer is held still too, so the stretch of a heavy atom's bond to one of its light atoms can be several times too low. The layer's copies are spectators, and whatever the equation names is added to them. Every structure has that same count, which stay whole on the slab but are arranged anew, and its energy is taken against the layer alone, as its own search arranged it, which needn't be the lowest way. What is added can squeeze the spectators into the rest of a small cell, which can cost more than on a wide face at this coverage. Only a metal atom that is added, bare or in a complex, may bond to spectators, and not if one of its ligands is their like. Any other bond to one counts as another species, and so as another step. Whether such a layer would form, or last at a process's temperature, isn't tested here.", "the_layer_alone_in_rev-vdW-DF2": {"copies_by_their_bonds": {"C to 1 Ir": 9}}, "known_errors": ["Against 9 binding energies of H, O and small molecules on Ru, Rh and Ir, derived from measurements, the mean absolute error was 0.33 eV (29% of the mean size) in rev-vdW-DF2, 0.49 (43%) in r²SCAN+rVV10, 0.33 (29%) in optB88-vdW and 0.29 (25%) in RPBE. In rev-vdW-DF2, all of them were too strong. RPBE's error is mostly that of NH₃ and two alkanes, which it binds too weakly or not at all. In rev-vdW-DF2, 7 differences between them of over 0.2 eV (0.61 on average) were 25% off, and 100% had the right sign. So rev-vdW-DF2 missed our pass mark (0.2 eV and 25%, with differences under 50% off and 85% right in sign). Trends between faces are barely tested. No measured case had a halogen, a precursor or a large ligand, or was on Mo or a compound.", "In all 26 whole reactions that were checked against tabulated enthalpies (of metal halides, carbonyls and RuO₄), all four methods put the way from the gaseous precursor to the film too far uphill, by a mean 1.6 to 1.9 eV a molecule (47% to 57% of the mean size). Their spread doesn't show this error, and how it's shared among the steps is unknown.", "That check is of clean faces. Among spectators only two values were checked, water's binding among O on Ru and CO's barrier to burning among O on Rh (with 0.44 of a layer, against the measured 0.5), and the mean absolute error was 0.18 eV (20% of the mean size) in rev-vdW-DF2, 0.33 (37%) in r²SCAN+rVV10, 0.18 (21%) in optB88-vdW and 0.27 (30%) in RPBE. These are too few for a pass.", "A lower arrangement may exist. A fragment that is no step's reactant has seldom had such a start.", "Of 161 random states and tops on covered faces, a search twice as long from another seed found one lower by over 0.1 eV for 29 (18%), by 1.12 eV at most, and only a higher one for 25. It found one for 1 of the 2 that had none.", "In 14 random cases with no spin in the narrower cells, VASP's r²SCAN+rVV10 gave the saddles' heights over their two ends within 0.008 eV of this program's on average (1.0% of their mean size), and 0.04 eV at worst."], "search": "The learned potential PET-MAD relaxed 56 starts, and then 48 changes to the lowest. The starts brought the free molecule down onto the layer or into a hole in it, or took its poses from the clean face, so a lower form may lie behind a barrier. Another learned potential relaxed the lowest again. DFT relaxed 5 of the proposed structures.", "reaction": "Ir(MeCp)(chd)(g) → Ir(MeCp)(chd)*", "its_energy_eV": {"covered": {"rev-vdW-DF2": -0.95, "r²SCAN+rVV10": -1.19, "optB88-vdW": -1.23, "RPBE": 0.74, "range": "1.97 eV, 192% of their mean size (0.28 eV without RPBE)", "signs": "differ, but only by RPBE's"}, "clean": {"rev-vdW-DF2": -1.18, "r²SCAN+rVV10": -1.57, "optB88-vdW": -1.26, "RPBE": 0.53}}, "rise_from_the_clean_face_eV": {"rev-vdW-DF2": 0.23, "r²SCAN+rVV10": 0.38, "optB88-vdW": 0.03, "RPBE": 0.21, "range": "0.35 eV, 165% of their mean size (0.35 eV without RPBE)", "signs": "too near zero to tell"}, "in_rev-vdW-DF2": {"bonded": "no bond to the slab", "bonded_on_the_clean_face": "C to 1 Ir", "bonds_to_the_slab_Å": "none, and the nearest contact is 2.52 Å", "own_bonds_Å": {"Ir1–C6": 2.28, "C2–C6": 1.49, "Ir1–C7": 2.25, "C6–C7": 1.44, "Ir1–C9": 2.2, "C7–C9": 1.43, "Ir1–C11": 2.21, "C9–C11": 1.44, "Ir1–C13": 2.21, "C6–C13": 1.44, "C11–C13": 1.44, "Ir1–C15": 2.14, "Ir1–C17": 2.14, "C15–C17": 1.43, "Ir1–C19": 2.15, "C17–C19": 1.44, "C19–C21": 1.51, "C21–C24": 1.54, "Ir1–C27": 2.17, "C15–C27": 1.44, "C24–C27": 1.52}, "bader_charge_e": 0.4, "bader_charges_e": {"Ir1": 0.54, "C2": 0.05, "C6": -0.05, "C7": -0.09, "C9": -0.1, "C11": -0.09, "C13": -0.1, "C15": -0.09, "C17": -0.1, "C19": -0.1, "C21": 0.06, "C24": 0.06, "C27": -0.09}, "work_function_eV": {"the_layer_alone": 6.1, "with_it": 5.01}, "wavenumbers_cm-1": "23 33 36 43 52 62 66 93 116 153 159 176 234 310 334 348 364 386 396 439 510 557 573 580 604 616 781 803 806 814 826 833 851 858 867 882 892 906 909 963 972 990 1002 1006 1010 1023 1034 1045 1088 1117 1159 1209 1212 1216 1239 1289 1307 1322 1340 1366 1368 1373 1397 1401 1431 1433 1439 1442 1457 2887 2901 2917 2948 2970 2988 3005 3035 3040 3047 3088 3100 3112 3137 3158", "to_the_nearest_spectators_Å": ["H5–O(l) 2.54", "H22–O(l) 2.73", "H10–C(l) 2.94"], "structure_Å": "Ir1 0.00 0.00 4.37; C2 2.05 2.58 5.26; H3 2.28 2.16 6.24; H4 2.06 3.68 5.34; H5 2.84 2.30 4.55; C6 0.71 2.13 4.78; C7 0.28 2.01 3.42; H8 0.91 2.16 2.54; C9 -1.10 1.63 3.39; H10 -1.70 1.48 2.50; C11 -1.56 1.52 4.75; H12 -2.57 1.28 5.07; C13 -0.43 1.79 5.60; H14 -0.43 1.78 6.69; C15 1.45 -1.52 4.77; H16 2.47 -1.25 5.05; C17 1.04 -1.60 3.40; H18 1.74 -1.39 2.58; C19 -0.37 -1.77 3.20; H20 -0.74 -1.61 2.17; C21 -1.18 -2.74 4.03; H22 -2.24 -2.44 3.98; H23 -1.12 -3.75 3.59; C24 -0.68 -2.74 5.49; H25 -1.52 -2.57 6.19; H26 -0.24 -3.72 5.75; C27 0.37 -1.66 5.71; H28 0.60 -1.43 6.75; O(l) 3.81 0.55 2.98; O(l) -4.28 -3.94 2.95; C(l) -4.19 0.07 1.82"}, "notes": ["Ir(MeCp)(chd)* is bound differently on the clean face (C to 1 Ir), so the two faces' values are of unlike states."], "doubts": ["Some of these results are doubtful; see the notes after them."], "notes_on_the_results": {"doubts": ["Ir(MeCp)(chd)* has no bond to the surface, but a Bader charge of +0.40 e in rev-vdW-DF2. The energy of such a transfer of charge depends on the cell's area, and these functionals tend to overstate it."]}, "run_times": ["a search for a fragment's layers with the learned potential PET-MAD (212 atoms): 5,103 s on 16 vCPUs (AMD EPYC).", "anneals by molecular dynamics, and relaxations with a learned potential, and not DFT (168 atoms): 141 s on one shared H100.", "relaxations with a learned potential, and not DFT, 2 runs (168 to 196 atoms): 1 to 3 s each on one shared H100.", "rev-vdW-DF2 relaxation of a slab in our DFT code, 9 runs (168 to 196 atoms): 200 to 4,113 s each on 16 vCPUs (AMD EPYC, Intel Xeon).", "a run of our DFT code that needed more memory, 3 runs (168 to 196 atoms): 357 to 475 s each on 16 vCPUs (AMD EPYC, Intel Xeon).", "rev-vdW-DF2 single point on a slab in our DFT code, with a search for lower electronic states, 3 runs (168 to 196 atoms): 722 to 932 s each on 32 vCPUs (AMD EPYC, Intel Xeon).", "a search for a fragment's poses with the learned potential PET-MAD (178 atoms): 1,003 s on 16 vCPUs (AMD EPYC).", "a search for a fragment's poses among spectators with the learned potential PET-MAD (196 atoms): 1,370 s on 16 vCPUs (AMD EPYC).", "r²SCAN+rVV10 single point on a slab in our DFT code, with a search for lower electronic states, 2 runs (168 to 196 atoms): 895 to 3,478 s each on 16 vCPUs (AMD EPYC, Intel Xeon).", "optB88-vdW single point on a slab in our DFT code, with a search for lower electronic states, 2 runs (168 to 196 atoms): 315 to 353 s each on 16 vCPUs (AMD EPYC, Intel Xeon).", "RPBE single point on a slab in our DFT code, with a search for lower electronic states, 2 runs (168 to 196 atoms): 244 to 299 s each on 16 vCPUs (AMD EPYC, Intel Xeon).", "rev-vdW-DF2 single point on a slab in our DFT code, with a search for lower electronic states (168 atoms): 229 s on 16 vCPUs (Intel Xeon).", "rev-vdW-DF2 force constants of an adsorbate by finite differences in our DFT code, 5 runs (196 atoms): 2,339 to 5,554 s each on 16 vCPUs (AMD EPYC, Intel Xeon)."]}